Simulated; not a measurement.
{"material": "amorphous Y₂O₃", "defect": "interstitial Ni", "method": "These results are calculated by density functional theory, in the hybrid HSE06 unless a key names another functional. The film is modelled by 6 periodic cells, with no surface, which were chosen from 12 for a low energy and a wide gap. First the learned potential PET-MAD-S 1.6 quenched them from the melt at about 600 K/ps, with springs to keep hot anions from pairing. r²SCAN then aged each by keeping whichever of over 100 local disturbances lowered it, and r²SCAN+rVV10 relaxed it to zero stress. Plain r²SCAN then relaxed its atoms once more. Each site is a random hollow of a cell. The film only relaxes about the defect, and isn't melted or annealed with it, so an impurity that was there during growth may be bonded otherwise. The search can move the defect by a bond or more, and to another place at each charge. Our plane-wave PAW DFT code relaxed each charge at fixed volume and spin, first in r²SCAN (500 eV) from distorted starts and from the neighbouring charges' structures, and then in HSE06 (450 eV) from the best of those, and at some sites also from the bond that two holes make in the cell with nothing added, at the k-point (¼, ¼, ¼), with Γ too for the band edges. Spin–orbit coupling and zero-point motion are left out. Charged cells have Kumagai and Oba's correction, and vertical levels that of Gake et al., both in our own code, with the film's dielectric constants from perturbation theory in r²SCAN, at Γ in one to three of its cells. A carrier that is trapped away from the defect gets a point charge of its own, even in a neutral cell. Where such a neutral has one pair and no spin, the defect's point charge is shifted by the dipole of the ions' moves. With a distant carrier the correction is rough, and can be off by more than the error stated below.", "known_error": "In our tests, mostly on vacancies, H and main-group guests in oxides and nitrides, a site's thermodynamic level in HSE06 moved by 0.05 eV in VASP at the same structures (root mean square), by 0.2 in a cell four times as large, and by 0.2 with 60% more starts, which moved a mean of six sites by 0.1. Most hardly moved, and a few by 1 eV or more. Those starts moved HSE06's vertical levels by 0.4 eV, and formation energies in both HSE06 and r²SCAN by 0.2, apart from two sites in Si₃N₄. Where we compared them, HSE06's gaps of such cells lay from about 1.5 eV under measured ones (SiO₂ and AlN) to about 1 over (Nb₂O₅), so whether a level near an edge is in a real film's gap isn't settled.", "check_against_measurements": "In HSE06, eleven vertical levels in amorphous oxides were 0.9 eV from measured absorption, photoemission and detrapping energies (root mean square), which misses our bar of 0.6, though an absorption also has the attraction that these leave out. The error in a change was 1.2 eV, against 2.1 for predicting none. HSE06's thermodynamic levels in two silicate glasses failed against redox potentials in melts: under 80% of pairs were in order, and changes were worse than predicting none. A melt compensates each charge and these cells don't, and the errors follow the defect's charge, by about 1 eV for each unit.", "definitions": "A level is the Fermi level at which two relaxed charges are equal in energy, whatever barrier lies between them. A vertical level keeps the atoms of its first charge, and has no attraction between electron and hole. Each method's edges are its own highest filled and lowest empty levels of the same cell with nothing added. They can be tail states, and they and the film's own traps can lie on the miscoordinated atoms that a fast quench leaves. U is the level at which a charge gains an electron less that at which it loses one. It is given only at sites where every carrier is on or beside the defect, and the spin on the Ni changes in both steps with no bond between anions made or broken, so its mean needn't be the difference of the mean levels. A carrier counts as spread if under about half of it lies in a sphere of 15 atoms' volume. So small a cell can't hold a shallow, hydrogen-like state. A state with no unpaired electron is spin-restricted. Some vertical levels' final states were also tried with two unpaired electrons, of parallel or opposed spins, and the lowest that is on or beside the defect counts. Each method has its own state of each charge, which is the lowest that it found before any correction, except that one with a spread carrier has to be 0.7 eV lower to count, and one with a carrier trapped elsewhere 0.5 eV. Charges that weren't tried can be lower, as the film itself can trap further carriers. A bond is any contact within 0.45 Å of the covalent radii's sum that no third atom bridges at over 80°. But two cations, or two anions, that have two N or O neighbours in common count as bonded only if they share a filled orbital near the gap. Formation energies have the Fermi level at the method's own valence edge, and exchange atoms with fcc Ni. They leave out what the glass itself gained, where undoing the defect shows a gain. If the Ni held all the change, its formal valence would be the charge. An atom's spin or share is that in its Voronoi cell. Where a state lists contacts between the film's cations, two that have an N or O neighbour in common appear only if they share a filled orbital near the gap. A real bond can be missing from that list.", "charges_tried": ["+4", "+3", "+2", "+1", "0"], "site": "5 of 6", "place_angstrom": [1.66, 5.07, 9.76], "the_host_cells_atoms_by_number_of_bonds_in_r2scan": {"O": {"3": 5, "4": 52, "5": 5, "6": 1}, "Y": {"5": 7, "6": 26, "7": 9}}, "structure_before_relaxing_made_from_the_r2scan_host": {"lattice_angstrom": [[11.606, -0.071, -0.115], [-0.07, 11.748, 0.019], [-0.113, 0.019, 11.492]], "positions_angstrom": {"O1": [10.02, 11.46, 0.29], "O2": [5.83, 6.68, 4.53], "O3": [5.12, 6.99, 0.14], "O4": [5.86, 2.16, 5.34], "O5": [7.75, 8.79, 0.05], "O6": [5.95, 8.96, 6.65], "O7": [10.16, 11.5, 8.87], "O8": [7.33, 9.49, 8.81], "O9": [3.07, 3.75, 8.38], "O10": [5.1, 6.6, 9.06], "O11": [9.35, 2.87, 2.49], "O12": [8.07, 8.99, 4.51], "O13": [7.64, 5.45, 11.16], "O14": [9.3, 3.18, 8.11], "O15": [1.24, 4.76, 2.59], "O16": [7.51, 0.63, 9.1], "O17": [7.93, 6.79, 2.24], "O18": [1.16, 11.25, 11.47], "O19": [6.03, 9.17, 2.44], "O20": [0.23, 3.73, 6.17], "O21": [3.71, 4.1, 11.32], "O22": [0.75, 6.33, 7.71], "O23": [4.55, 1.02, 8.85], "O24": [3.56, 6.6, 2.32], "O25": [1.36, 7.39, 4.32], "O26": [1.28, 2.33, 0.4], "O27": [5.48, 4.69, 6.63], "O28": [10.47, 6.17, 4.54], "O29": [8.05, 6.95, 6.63], "O30": [3.5, 7.1, 6.79], "O31": [1.9, 6.81, 10.3], "O32": [2.93, 2.12, 5.91], "O33": [4.46, 9.83, 8.83], "O34": [0.55, 2.98, 9.22], "O35": [1.55, 0.53, 8.9], "O36": [5.76, 4.65, 2.21], "O37": [11.71, 2.28, 3.41], "O38": [7.71, 11.38, 6.36], "O39": [3.32, 11.13, 2.91], "O40": [9.93, 2.49, 11.21], "O41": [8.01, 4.54, 4.17], "O42": [1.34, 8.44, 1.75], "O43": [7.36, 2.76, 0.34], "O44": [10.38, 8.77, 10.64], "O45": [3.64, 4.59, 4.29], "O46": [10.52, 8.72, 7.36], "O47": [6.99, 11.58, 0.38], "O48": [9.33, 1.84, 5.33], "O49": [1.23, 9.65, 5.9], "O50": [4.47, 11.13, 6.07], "O51": [4.02, 9.57, 11.51], "O52": [10.23, 5.37, 1.35], "O53": [5.89, 11.7, 3.49], "O54": [3.1, 2.28, 2.96], "O55": [11.45, 0.51, 6.31], "O56": [3.75, 8.88, 4.64], "O57": [10.14, 8.36, 1.98], "O58": [1.7, 9.36, 8.74], "O59": [6.21, 3.4, 9.33], "O60": [-1.37, 5.92, 9.82], "O61": [0.49, 11.15, 2.89], "O62": [3.98, 0.79, 0.1], "O63": [8.89, 11.62, 3.09], "Y64": [11.05, 4.48, 8.16], "Y65": [1.29, 2.04, 7.31], "Y66": [5.9, 6.76, 6.98], "Y67": [10.87, 0.44, 4.15], "Y68": [3.0, 7.7, 0.5], "Y69": [3.5, 4.34, 1.99], "Y70": [5.75, 9.66, 4.62], "Y71": [9.14, 1.1, 7.5], "Y72": [5.92, 11.11, 7.82], "Y73": [2.93, 10.94, 10.0], "Y74": [8.73, 1.19, 1.16], "Y75": [2.66, 2.59, 10.25], "Y76": [5.09, 10.95, 1.5], "Y77": [8.31, 9.07, 6.86], "Y78": [11.31, 3.44, 1.38], "Y79": [1.81, 3.44, 4.46], "Y80": [5.71, 8.55, 10.22], "Y81": [5.97, 1.46, 10.52], "Y82": [1.9, 9.57, 3.72], "Y83": [8.55, 10.51, 10.28], "Y84": [10.03, 3.69, 4.56], "Y85": [9.22, 7.06, 0.11], "Y86": [4.16, 0.9, 4.5], "Y87": [3.44, 6.72, 4.57], "Y88": [11.41, 0.99, 10.36], "Y89": [11.44, 9.84, 0.88], "Y90": [5.53, 5.09, 10.64], "Y91": [0.03, 6.72, 2.7], "Y92": [8.31, 6.74, 4.47], "Y93": [8.25, 9.46, 2.32], "Y94": [2.88, 5.96, 8.52], "Y95": [5.84, 4.29, 4.56], "Y96": [0.21, 10.6, 7.73], "Y97": [4.86, 2.85, 7.46], "Y98": [8.44, 3.7, 10.05], "Y99": [0.1, 7.53, 6.05], "Y100": [5.78, 7.0, 2.2], "Y101": [7.98, 4.49, 1.81], "Y102": [2.11, 0.73, 1.7], "Y103": [7.55, 0.89, 4.58], "Y104": [3.33, 9.3, 6.91], "Y105": [0.04, 7.68, 9.42], "Ni106": [1.66, 5.07, 9.76]}}, "gap_in_hse06_ev": 5.01, "gap_in_r2scan_ev": 3.98, "levels": [{"charges": "+4/+3", "above_valence_edge_in_hse06_ev": 0.63, "below_conduction_edge_in_hse06_ev": 4.38, "above_valence_edge_in_r2scan_ev": -0.57, "notes_on_hse06": ["Here a carrier lies mainly on the film's atoms beyond the defect's first neighbours at charge +4, in a trap that the film has anyway or that the defect made."]}, {"charges": "+3/+2", "above_valence_edge_in_hse06_ev": 0.59, "below_conduction_edge_in_hse06_ev": 4.42, "above_valence_edge_in_r2scan_ev": 0.24}, {"charges": "+2/+1", "above_valence_edge_in_hse06_ev": 2.47, "below_conduction_edge_in_hse06_ev": 2.54, "above_valence_edge_in_r2scan_ev": 1.6}, {"charges": "+1/0", "above_valence_edge_in_hse06_ev": 3.83, "below_conduction_edge_in_hse06_ev": 1.18, "above_valence_edge_in_r2scan_ev": 2.7}, {"charges": "+4/+2", "above_valence_edge_in_hse06_ev": 0.61, "below_conduction_edge_in_hse06_ev": 4.4, "above_valence_edge_in_r2scan_ev": -0.16, "notes_on_hse06": ["Here a carrier lies mainly on the film's atoms beyond the defect's first neighbours at charge +4, in a trap that the film has anyway or that the defect made."]}], "vertical_levels": [{"from_charge": "+3", "to_charge": "+2", "above_valence_edge_in_hse06_ev": 1.94, "below_conduction_edge_in_hse06_ev": 3.07}, {"from_charge": "+2", "to_charge": "+1", "above_valence_edge_in_hse06_ev": 4.3, "below_conduction_edge_in_hse06_ev": 0.71}, {"from_charge": "+1", "to_charge": "+2", "above_valence_edge_in_hse06_ev": 0.98, "below_conduction_edge_in_hse06_ev": 4.03}, {"from_charge": "+1", "to_charge": "0", "above_valence_edge_in_hse06_ev": 5.06, "below_conduction_edge_in_hse06_ev": -0.05, "notes_on_hse06": ["Here it lies within the conduction band."]}, {"from_charge": "0", "to_charge": "+1", "above_valence_edge_in_hse06_ev": 2.42, "below_conduction_edge_in_hse06_ev": 2.59}], "u_by_charge_in_hse06_ev": {"+2": 1.88, "+1": 1.36}, "states_in_hse06": [{"charge": "+4", "unpaired_electrons": 2, "carriers": "some trapped elsewhere in the film", "lowest_of_the_charges_tried_at_fermi_levels": "below 0.61 eV", "formation_energy_in_r2scan_ev": -2.28, "correction_included_in_hse06_ev": 1.9, "bonds_of_the_added_Ni": "O at 1.96, O at 1.99, O at 2.01, O at 2.02 Å", "new_bonds_between_anions": ["O6–O8 at 1.47 Å"], "atoms_with_most_spin": [{"atom": "Ni106", "spin": 1.72}, {"atom": "O60", "spin": 0.1, "from_the_added_atom_angstrom": 2.0, "bonds": "Ni at 1.96, Y at 2.22, Y at 2.31, Y at 2.54 Å"}], "trapped_pairs": [{"what": "two holes, in a new bond", "mainly_on": [{"atom": "O6", "from_the_added_atom_angstrom": 7.6, "bonds": "O at 1.47, Y at 2.36, Y at 2.36, Y at 2.39, Y at 2.44, Y at 2.92 Å"}, {"atom": "O8", "from_the_added_atom_angstrom": 6.6, "bonds": "O at 1.47, Y at 2.26, Y at 2.46, Y at 2.48 Å"}]}], "other_minima": [{"uncorrected_energy_over_this_in_hse06_ev": 0.21, "unpaired_electrons": 4}, {"uncorrected_energy_over_this_in_hse06_ev": 0.83, "unpaired_electrons": 2, "carriers": "on or beside the defect"}, {"uncorrected_energy_over_this_in_hse06_ev": 1.3, "unpaired_electrons": 0, "carriers": "on or beside the defect"}], "unpaired_electrons_tried_in_either_method": [0, 2, 4], "starts": {"HSE06": 4, "r²SCAN": 21}, "largest_force_ev_per_angstrom": 0.04, "relaxed_positions_of_atoms_that_moved_over_0.15_angstrom": {"O5": [7.67, 8.73, -0.48], "O6": [6.16, 9.03, 6.93], "O8": [6.89, 9.02, 8.2], "O9": [3.2, 3.65, 8.34], "O11": [9.51, 3.12, 2.4], "O14": [9.48, 3.14, 8.19], "O16": [7.52, 0.38, 9.17], "O17": [7.93, 6.65, 2.08], "O20": [0.2, 3.84, 6.05], "O22": [0.7, 6.6, 7.55], "O27": [5.78, 4.65, 6.68], "O29": [8.17, 7.02, 6.51], "O31": [1.66, 6.76, 10.31], "O32": [2.75, 2.01, 5.89], "O34": [0.79, 4.15, 9.15], "O35": [1.53, 0.94, 9.07], "O37": [11.92, 2.04, 3.16], "O46": [10.57, 8.95, 7.26], "O47": [7.09, 11.5, 0.57], "O52": [10.91, 5.55, 0.69], "O55": [11.41, 0.75, 6.39], "O57": [10.0, 8.4, 1.88], "O58": [1.67, 9.57, 8.76], "O60": [-1.34, 6.17, 9.64], "Y64": [10.83, 4.82, 7.79], "Y65": [1.34, 2.4, 7.41], "Y71": [9.28, 1.13, 7.44], "Y72": [5.83, 11.23, 7.8], "Y75": [2.83, 2.56, 10.33], "Y77": [8.49, 9.14, 6.61], "Y80": [5.53, 8.49, 10.19], "Y81": [6.06, 1.33, 10.59], "Y93": [8.24, 9.68, 2.3], "Y94": [2.67, 5.81, 8.48], "Y96": [0.28, 10.82, 7.64], "Y97": [5.03, 2.86, 7.55], "Y99": [0.04, 7.7, 5.88], "Y101": [7.83, 4.43, 1.77], "Y102": [1.96, 0.79, 1.87], "Y105": [0.02, 8.0, 9.25], "Ni106": [0.2, 5.41, 10.6]}}, {"charge": "+3", "unpaired_electrons": 3, "carriers": "on or beside the defect", "formation_energy_in_r2scan_ev": -2.85, "correction_included_in_hse06_ev": 1.33, "bonds_of_the_added_Ni": "O at 1.83, O at 1.86, O at 1.89, O at 1.90 Å", "atoms_with_most_spin": [{"atom": "Ni106", "spin": 2.03}, {"atom": "O34", "spin": 0.31, "from_the_added_atom_angstrom": 1.8, "bonds": "Ni at 1.83, Y at 2.25, Y at 2.67, Y at 2.83, Y at 2.94 Å"}, {"atom": "O60", "spin": 0.25, "from_the_added_atom_angstrom": 1.9, "bonds": "Ni at 1.90, Y at 2.25, Y at 2.29, Y at 2.57 Å"}, {"atom": "O31", "spin": 0.19, "from_the_added_atom_angstrom": 1.9, "bonds": "Ni at 1.89, Y at 2.28, Y at 2.35, Y at 2.39 Å"}], "other_minima": [{"uncorrected_energy_over_this_in_hse06_ev": 0.25, "unpaired_electrons": 1}, {"uncorrected_energy_over_this_in_hse06_ev": 3.24, "unpaired_electrons": 3, "carriers": "some trapped elsewhere in the film"}], "unpaired_electrons_tried_in_either_method": [1, 3], "starts": {"HSE06": 4, "r²SCAN": 27}, "largest_force_ev_per_angstrom": 0.01, "relaxed_positions_of_atoms_that_moved_over_0.15_angstrom": {"O11": [9.43, 3.09, 2.37], "O13": [7.75, 5.31, 11.1], "O14": [9.49, 3.18, 8.2], "O16": [7.59, 0.77, 9.14], "O17": [7.99, 6.62, 2.15], "O20": [0.21, 3.88, 6.17], "O21": [3.61, 4.34, 11.3], "O22": [0.69, 6.61, 7.61], "O31": [1.6, 6.82, 10.37], "O34": [0.68, 4.22, 9.48], "O35": [1.5, 1.02, 9.09], "O46": [10.52, 8.92, 7.27], "O52": [11.01, 5.52, 0.64], "O55": [11.49, 0.73, 6.32], "O58": [1.67, 9.62, 8.71], "O60": [-1.25, 6.25, 9.69], "Y64": [10.81, 4.84, 7.82], "Y65": [1.31, 2.32, 7.33], "Y88": [11.37, 0.87, 10.47], "Y94": [2.72, 5.89, 8.47], "Y96": [0.23, 10.8, 7.58], "Y98": [8.34, 3.44, 10.04], "Y99": [0.03, 7.71, 5.9], "Y101": [7.79, 4.41, 1.77], "Y105": [0.0, 8.11, 9.23], "Ni106": [0.23, 5.55, 10.65]}}, {"charge": "+2", "unpaired_electrons": 2, "carriers": "on or beside the defect", "lowest_of_the_charges_tried_at_fermi_levels": "above 0.61 eV and below 2.47 eV", "formation_energy_in_r2scan_ev": -2.61, "correction_included_in_hse06_ev": 0.67, "bonds_of_the_added_Ni": "O at 1.96, O at 1.97, O at 2.01, O at 2.03 Å", "atoms_with_most_spin": [{"atom": "Ni106", "spin": 1.72}, {"atom": "O60", "spin": 0.1, "from_the_added_atom_angstrom": 2.0, "bonds": "Ni at 1.96, Y at 2.23, Y at 2.29, Y at 2.50 Å"}], "other_minima": [{"uncorrected_energy_over_this_in_hse06_ev": 0.29, "unpaired_electrons": 2}], "unpaired_electrons_tried_in_either_method": [0, 2], "starts": {"HSE06": 2, "r²SCAN": 17}, "largest_force_ev_per_angstrom": 0.024, "relaxed_positions_of_atoms_that_moved_over_0.15_angstrom": {"O10": [5.33, 6.69, 9.08], "O11": [9.44, 3.11, 2.35], "O13": [7.73, 5.31, 11.12], "O17": [7.95, 6.65, 2.15], "O20": [0.17, 3.91, 6.07], "O21": [3.63, 4.31, 11.31], "O22": [0.6, 6.67, 7.52], "O27": [5.61, 4.63, 6.68], "O31": [1.63, 6.81, 10.27], "O32": [2.77, 2.09, 5.94], "O34": [0.7, 4.27, 9.06], "O35": [1.52, 1.02, 9.09], "O46": [10.51, 9.0, 7.28], "O49": [1.19, 9.79, 5.81], "O52": [10.92, 5.55, 0.69], "O55": [11.44, 0.79, 6.37], "O58": [1.68, 9.63, 8.71], "O60": [-1.36, 6.27, 9.63], "Y64": [10.68, 4.93, 7.73], "Y65": [1.27, 2.46, 7.42], "Y75": [2.83, 2.58, 10.34], "Y94": [2.47, 5.78, 8.43], "Y96": [0.25, 10.85, 7.6], "Y98": [8.37, 3.48, 10.05], "Y99": [-0.05, 7.8, 5.85], "Y101": [7.79, 4.43, 1.77], "Y105": [-0.02, 8.08, 9.23], "Ni106": [0.15, 5.46, 10.58]}}, {"charge": "+1", "unpaired_electrons": 1, "carriers": "on or beside the defect", "lowest_of_the_charges_tried_at_fermi_levels": "above 2.47 eV and below 3.83 eV", "formation_energy_in_r2scan_ev": -1.01, "correction_included_in_hse06_ev": 0.25, "bonds_of_the_added_Ni": "O at 1.95, O at 1.98, O at 2.01 Å", "atoms_with_most_spin": [{"atom": "Ni106", "spin": 0.93}], "unpaired_electrons_tried_in_either_method": [1, 3], "starts": {"HSE06": 1, "r²SCAN": 18}, "largest_force_ev_per_angstrom": 0.012, "relaxed_positions_of_atoms_that_moved_over_0.15_angstrom": {"O31": [1.72, 6.65, 10.42], "O52": [10.52, 5.42, 1.06], "Y105": [-0.03, 7.82, 9.32], "Ni106": [0.16, 5.85, 11.26]}}, {"charge": "0", "unpaired_electrons": 0, "carriers": "on or beside the defect", "lowest_of_the_charges_tried_at_fermi_levels": "above 3.83 eV", "formation_energy_in_r2scan_ev": 1.69, "bonds_of_the_added_Ni": "O at 1.86, O at 1.92, Y at 2.73 Å", "other_minima": [{"uncorrected_energy_over_this_in_hse06_ev": 0.43, "unpaired_electrons": 2}], "unpaired_electrons_tried_in_either_method": [0, 2], "starts": {"HSE06": 3, "r²SCAN": 20}, "largest_force_ev_per_angstrom": 0.021, "relaxed_positions_of_atoms_that_moved_over_0.15_angstrom": {"O9": [3.51, 4.16, 8.76], "O10": [5.09, 6.76, 9.02], "O11": [9.44, 3.0, 2.43], "O14": [9.46, 3.06, 8.2], "O15": [1.23, 4.73, 2.78], "O21": [4.04, 3.8, 11.5], "O23": [4.38, 1.3, 9.02], "O27": [5.63, 4.73, 6.66], "O31": [1.69, 6.64, 10.42], "O34": [0.81, 2.93, 9.11], "O35": [1.5, 0.35, 8.84], "O42": [1.39, 8.57, 1.83], "O52": [10.55, 5.46, 1.03], "O58": [1.65, 9.18, 8.8], "O59": [6.4, 3.4, 9.3], "O60": [-1.49, 5.8, 9.66], "Y64": [11.17, 4.38, 8.13], "Y65": [1.24, 1.84, 7.25], "Y90": [5.46, 5.07, 10.44], "Y94": [2.85, 6.18, 8.56], "Y97": [4.93, 2.96, 7.55], "Y98": [8.56, 3.8, 10.05], "Y105": [-0.16, 7.64, 9.36], "Ni106": [0.32, 6.0, 11.5]}}]}